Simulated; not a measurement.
{"material": "Zn0.67Mg0.33O with S on 2.08% of the anion sites, stress-free", "series": ["Zn0.67Mg0.33O with n S on anion sites, in a cell of 48 formula units, stress-free: the number n changes"], "method": "Plane-wave PAW DFT in our DFT code, with static nuclei, in a neutral periodic cell of 48 formula units, Zn32Mg16O47S. Structures were searched with the learned potential PET-MAD, which also proposed the steps, and relaxed on r²SCAN+rVV10's forces at the k-point (¼, ¼, ¼). Values in r²SCAN, PBEsol and LDA are each relaxed again in that functional, on its own lattice, and HSE06's are single points on the r²SCAN+rVV10 structures. Energies, gaps and charges are taken on four k-points that include Γ, after a search for lower electronic states, which also tries spin in the main method, and in the others if the gap is narrow. A gap is between the last filled and the first empty level there, a defect's included. The smooth cutoff is centred at 570 eV, or 510 eV in HSE06. The cell's size and c/a are free, and it keeps its hexagonal or cubic shape. The cations are in one fixed quasi-random arrangement. Coordinations are Hoppe's effective ones, with their weighted bond lengths. PET-MAD tried each compensating vacancy or guest anion on each site in turn, separately in each stress-free phase. The layered structure is the wurtzite's own cell, relaxed with each column's mean buckling held at zero, so it needn't be a minimum. Rock salt and zinc blende have a quasi-random arrangement of their own. Two cells' levels are lined up by the mean electrostatic potential at their O atoms. There is no vibrational, surface or interface energy.", "known_errors": ["The checks against measurements give mean differences, for r²SCAN+rVV10 unless another method is named. Our marks were set beforehand. A value's is in brackets, and changes between compositions or stresses have to be within 50% of their size, with 80% going the right way.", "The lattice constant a, against AlScN and GaScN films: 0.8% off on 13 values (mark 1%); the changes are 31% off; 9 of 9 go the right way. This met our marks.", "The ratio c/a, against AlScN, AlBN, GaScN and ZnMgO films: 0.9% off on 20 values (mark 1.5%); the changes are 33% off; 12 of 12 go the right way. This met our marks.", "The HSE06 gap, against AlScN, AlBN, AlYN and ZnMgO films: 12% off on 13 values (mark 10%); the changes are 39% off; 7 of 8 go the right way. This missed our marks.", "The dopant's share past which rock salt is lower than wurtzite, against where it first appears in films: 33% off on 4 values (mark 25%). This missed our marks. It's 49% against 35 to 40% in AlScN, 37% against 58% in ZnMgO, and 19% against 30% in AlCrN.", "Other dopants weren't checked, nor the effects of vacancies or strain.", "VASP's r²SCAN+rVV10 differs by 1% on 7 energies (of 339 meV per formula unit on average).", "In undoped crystals, on 33 energies (of 350 meV per formula unit on average), the differences from the RPA are 3% for r²SCAN+rVV10, 5% for r²SCAN, 9% for PBEsol, 6% for LDA and 4% for HSE06.", "A doped cell's stress-free phases are searched twice, the second time harder. So a lower form may remain.", "Another quasi-random arrangement of the dopants changed 36 energies between phases by 5% on average, and 27 meV per formula unit at most."], "energy_over_the_wurtzite_phase_meV_per_formula_unit": {"layered hexagonal (held flat)": {"r²SCAN+rVV10": 59.0, "r²SCAN": 69.8, "PBEsol": 70.1, "LDA": 66.1, "HSE06": 82.6, "methods_agree_on_the_sign": "yes"}, "rock salt": {"r²SCAN+rVV10": 41.4, "r²SCAN": 90.0, "PBEsol": 93.6, "LDA": 73.2, "HSE06": 140.7, "methods_agree_on_the_sign": "yes"}, "zinc blende": {"r²SCAN+rVV10": 26.9, "r²SCAN": 27.3, "PBEsol": 23.2, "LDA": 22.4, "HSE06": 32.0, "methods_agree_on_the_sign": "yes"}}, "lowest_of_these": {"r²SCAN+rVV10": "wurtzite", "r²SCAN": "wurtzite", "PBEsol": "wurtzite", "LDA": "wurtzite", "HSE06": "wurtzite"}, "changes": {"from": "ZnO with Mg on 33.3% of the cation sites, stress-free", "the layered hexagonal (held flat) phase's energy over the wurtzite phase's, in meV per formula unit": {"r²SCAN+rVV10": 16.8, "r²SCAN": 16.1, "PBEsol": 14.8, "LDA": 16.2, "HSE06": 15.2, "methods_agree_on_the_sign": "yes"}, "the rock salt phase's energy over the wurtzite phase's, in meV per formula unit": {"r²SCAN+rVV10": 25.9, "r²SCAN": 25.0, "PBEsol": 20.7, "LDA": 22.4, "HSE06": 24.1, "methods_agree_on_the_sign": "yes"}, "the zinc blende phase's energy over the wurtzite phase's, in meV per formula unit": {"r²SCAN+rVV10": -1.5, "r²SCAN": -1.5, "PBEsol": -1.4, "LDA": -1.4, "HSE06": -1.6, "methods_agree_on_the_sign": "too close to tell"}, "the wurtzite phase's gap, in eV": {"r²SCAN+rVV10": -0.05, "r²SCAN": -0.05, "PBEsol": -0.05, "LDA": -0.06, "HSE06": -0.16, "methods_agree_on_the_sign": "yes"}, "the wurtzite phase's last filled and first empty levels, in eV": {"HSE06": [0.18, 0.02]}}, "phases": {"wurtzite": {"search": "PET-MAD relaxed 91 starts, of which 91 kept this phase, and r²SCAN+rVV10 refined 12.", "r²SCAN+rVV10": {"a_A": 3.25, "c_A": 5.174, "c_over_a": 1.592, "mean_u": 0.3833, "least_and_most_buckling_of_a_column_A": [0.45, 0.62], "volume_per_cation_site_A3": 23.67, "by_element": {"Zn": {"coordination": 3.9, "bond_A": 1.976, "bader_charge_e": 1.27}, "Mg": {"coordination": 4.0, "bond_A": 1.965, "bader_charge_e": 1.74}, "O": {"coordination": 4.0, "bond_A": 1.97, "bader_charge_e": -1.43}, "S": {"coordination": 4.0, "bond_A": 2.25, "bader_charge_e": -1.04}}}, "r²SCAN": {"a_A": 3.259, "c_A": 5.193}, "PBEsol": {"a_A": 3.256, "c_A": 5.195}, "LDA": {"a_A": 3.216, "c_A": 5.134}, "gap_eV": {"r²SCAN+rVV10": 1.98, "r²SCAN": 2.02, "PBEsol": 1.43, "LDA": 1.53, "HSE06": 3.18}, "lowest_sites_found": [{"what": "S", "bonded_sites": ["Zn", "Zn", "Zn", "Zn"]}]}, "layered hexagonal (held flat)": {"r²SCAN+rVV10": {"a_A": 3.448, "c_A": 4.377, "c_over_a": 1.269, "mean_u": 0.5, "least_and_most_buckling_of_a_column_A": [0.0, 0.0], "volume_per_cation_site_A3": 22.53, "by_element": {"Zn": {"coordination": 4.5, "bond_A": 2.037, "bader_charge_e": 1.29}, "Mg": {"coordination": 4.7, "bond_A": 2.031, "bader_charge_e": 1.74}, "O": {"coordination": 4.6, "bond_A": 2.033, "bader_charge_e": -1.45}, "S": {"coordination": 4.9, "bond_A": 2.271, "bader_charge_e": -1.11}}}, "r²SCAN": {"a_A": 3.455, "c_A": 4.395}, "PBEsol": {"a_A": 3.452, "c_A": 4.406}, "LDA": {"a_A": 3.413, "c_A": 4.342}, "gap_eV": {"r²SCAN+rVV10": 1.95, "r²SCAN": 1.99, "PBEsol": 1.41, "LDA": 1.52, "HSE06": 3.15}, "last_filled_and_first_empty_levels'_shifts_from_the_wurtzite_phase_eV": {"HSE06": [0.13, 0.1]}}, "rock salt": {"search": "PET-MAD relaxed 91 starts, of which 91 kept this phase, and r²SCAN+rVV10 refined 7.", "r²SCAN+rVV10": {"a_A": 4.256, "volume_per_cation_site_A3": 19.27, "by_element": {"Zn": {"coordination": 5.9, "bond_A": 2.133, "bader_charge_e": 1.31}, "Mg": {"coordination": 6.0, "bond_A": 2.107, "bader_charge_e": 1.75}, "O": {"coordination": 5.9, "bond_A": 2.121, "bader_charge_e": -1.47}, "S": {"coordination": 6.0, "bond_A": 2.287, "bader_charge_e": -1.03}}}, "r²SCAN": {"a_A": 4.268}, "PBEsol": {"a_A": 4.268}, "LDA": {"a_A": 4.216}, "gap_eV": {"r²SCAN+rVV10": 2.17, "r²SCAN": 2.16, "PBEsol": 1.44, "LDA": 1.65, "HSE06": 3.25}, "last_filled_and_first_empty_levels'_shifts_from_the_wurtzite_phase_eV": {"HSE06": [0.51, 0.58]}, "lowest_sites_found": [{"what": "S", "bonded_sites": ["Zn", "Zn", "Zn", "Zn", "Zn", "Zn"]}]}, "zinc blende": {"search": "PET-MAD relaxed 91 starts, of which 91 kept this phase, and r²SCAN+rVV10 refined 5.", "r²SCAN+rVV10": {"a_A": 4.558, "volume_per_cation_site_A3": 23.67, "by_element": {"Zn": {"coordination": 3.9, "bond_A": 1.975, "bader_charge_e": 1.26}, "Mg": {"coordination": 4.0, "bond_A": 1.963, "bader_charge_e": 1.73}, "O": {"coordination": 4.0, "bond_A": 1.969, "bader_charge_e": -1.42}, "S": {"coordination": 4.0, "bond_A": 2.249, "bader_charge_e": -1.01}}}, "r²SCAN": {"a_A": 4.57}, "PBEsol": {"a_A": 4.569}, "LDA": {"a_A": 4.513}, "gap_eV": {"r²SCAN+rVV10": 1.84, "r²SCAN": 1.87, "PBEsol": 1.3, "LDA": 1.39, "HSE06": 2.98}, "last_filled_and_first_empty_levels'_shifts_from_the_wurtzite_phase_eV": {"HSE06": [0.08, -0.12]}, "lowest_sites_found": [{"what": "S", "bonded_sites": ["Zn", "Zn", "Zn", "Zn"]}]}}, "r²SCAN+rVV10_structure_of_the_wurtzite_phase": {"cell_A": [[9.751, 0.0, 0.0], [0.0, 11.26, 0.0], [0.0, 0.0, 10.348]], "fractional_positions": {"Zn": "0.0001 0.0001 0.9989; 0.1696 0.2441 0.0012; 0.0000 0.1650 0.2513; 0.0003 0.0010 0.4998; 0.1666 0.2533 0.4994; 0.0003 0.1700 0.7478; 0.1885 0.4058 0.7615; 0.9989 0.6681 0.2414; 0.1660 0.9173 0.2520; 0.9993 0.4987 0.4723; 0.0004 0.6897 0.7594; 0.1684 0.9217 0.7513; 0.3345 0.1664 0.2539; 0.5012 0.4161 0.2536; 0.5012 0.2500 0.5018; 0.3391 0.5028 0.0042; 0.4991 0.7501 0.0005; 0.5012 0.9159 0.2509; 0.4997 0.7482 0.5014; 0.4990 0.9122 0.7519; 0.8319 0.2442 0.0013; 0.6659 0.1649 0.2520; 0.6662 0.9981 0.5005; 0.8322 0.2517 0.4992; 0.6624 0.1636 0.7513; 0.8124 0.4055 0.7622; 0.6608 0.5021 0.0024; 0.8331 0.9165 0.2511; 0.6705 0.4990 0.5000; 0.8338 0.7491 0.5002; 0.6681 0.6666 0.7494; 0.8327 0.9236 0.7507", "Mg": "0.1681 0.4150 0.2391; 0.0002 0.5008 0.9922; 0.1681 0.7529 0.0021; 0.1634 0.7511 0.4992; 0.3334 0.0004 0.0022; 0.4995 0.2517 0.0014; 0.3339 0.9992 0.4993; 0.3368 0.1622 0.7501; 0.5000 0.4167 0.7489; 0.3344 0.6685 0.2528; 0.3316 0.4989 0.4989; 0.3315 0.6656 0.7496; 0.6667 0.9998 0.9997; 0.8311 0.4150 0.2386; 0.8318 0.7529 0.9998; 0.6663 0.6679 0.2510", "O": "0.9997 0.9992 0.1909; 0.1673 0.2464 0.1917; 0.9999 0.1681 0.4430; 0.1703 0.4153 0.4292; 0.0007 0.0024 0.6915; 0.1725 0.2448 0.6916; 0.0004 0.1669 0.9397; 0.1723 0.4141 0.9520; 0.9998 0.4991 0.1855; 0.1696 0.7510 0.1917; 0.9991 0.6699 0.4329; 0.1669 0.9175 0.4427; 0.1702 0.7564 0.6907; 0.0002 0.6721 0.9488; 0.1681 0.9182 0.9428; 0.3341 0.0000 0.1929; 0.5001 0.2502 0.1917; 0.3340 0.1662 0.4448; 0.5003 0.4167 0.4449; 0.3364 0.9989 0.6898; 0.4989 0.2506 0.6941; 0.3369 0.1648 0.9404; 0.4995 0.4160 0.9391; 0.3358 0.5022 0.1949; 0.5000 0.7495 0.1925; 0.3303 0.6663 0.4437; 0.4996 0.9151 0.4421; 0.3384 0.5000 0.6898; 0.4991 0.7471 0.6927; 0.3316 0.6677 0.9407; 0.4994 0.9172 0.9436; 0.6665 0.9994 0.1902; 0.8330 0.2464 0.1918; 0.6661 0.1652 0.4428; 0.8297 0.4141 0.4288; 0.6629 0.9988 0.6920; 0.8281 0.2449 0.6911; 0.6634 0.1655 0.9428; 0.8283 0.4139 0.9520; 0.6646 0.5022 0.1927; 0.8300 0.7511 0.1892; 0.6670 0.6662 0.4416; 0.8337 0.9169 0.4421; 0.6624 0.5001 0.6914; 0.8301 0.7575 0.6921; 0.6671 0.6678 0.9418; 0.8325 0.9183 0.9418", "S": "0.9999 0.4999 0.6916"}}, "run_times": ["one phase's search with PET-MAD, and its r²SCAN+rVV10 relaxations in our DFT code, 6 runs (96 atoms): 212 to 912 s each on 8 vCPUs (AMD EPYC 9755, Intel Xeon, Intel Xeon 6975P-C).", "one route's r²SCAN+rVV10 relaxations and elastic bands in our DFT code, with starts and steps from PET-MAD (96 atoms): 555 s on 8 vCPUs (AMD EPYC 9755).", "r²SCAN+rVV10 single points in our DFT code, with a search for lower electronic states and Bader charges (96 atoms): 569 s on 8 vCPUs (AMD EPYC 9755).", "the phases, bands and saddle relaxed again in r²SCAN, in our DFT code, with steps from PET-MAD (96 atoms): 536 s on 8 vCPUs (AMD EPYC 9755).", "r²SCAN single points in our DFT code, with a search for lower electronic states (96 atoms): 200 s on 8 vCPUs (AMD EPYC 9755).", "the phases, bands and saddle relaxed again in PBEsol, in our DFT code, with steps from PET-MAD (96 atoms): 369 s on 8 vCPUs (AMD EPYC 9755).", "PBEsol single points in our DFT code, with a search for lower electronic states (96 atoms): 148 s on 8 vCPUs (AMD EPYC 9755).", "the phases, bands and saddle relaxed again in LDA, in our DFT code, with steps from PET-MAD (96 atoms): 415 s on 8 vCPUs (AMD EPYC 9755).", "LDA single points in our DFT code, with a search for lower electronic states (96 atoms): 146 s on 8 vCPUs (AMD EPYC 9755).", "HSE06 single points in our DFT code, with a search for lower electronic states (96 atoms): 42 s on one H100."]}